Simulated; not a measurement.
{"formula": "LaAu3Ge2", "space_group": "C2/m", "property": "electric field gradients and quadrupole couplings", "method": {"name": "r²SCAN", "program": "dft", "known_error": "These runs use's own PAW data, which differ from the ground state's."}, "notes": ["The gradients are for atoms at rest. Vzz is the tensor's principal value of largest size. A coupling is the size of eQVzz/h, for the isotope's tabulated quadrupole moment Q (Stone, IAEA, INDC(NDS)-0833, 2021). A site's number counts its element's sites in the structure's order.", "Spin–orbit coupling is left out, which can move the gradients at and beside Au. In our tests it moved some heavy elements' by next to nothing, and Bi's in Bi₂Se₃ by over half."], "caution": "Some of these results are doubtful; see the notes after them.", "structure": {"cell": {"a": 16.993, "b": 4.494, "c": 10.131, "beta": 104.65}, "sites": [["La", "2a", 0, 0, 0], ["La", "4i", 0.1717, 0, 0.7067], ["Au", "2d", 0, 0.5, 0.5], ["Au", "4i", 0.015, 0, 0.3423], ["Au", "4i", 0.1919, 0, 0.363], ["Au", "4i", 0.3384, 0, 0.0576], ["Au", "4i", 0.3788, 0, 0.8092], ["Ge", "4i", 0.1965, 0, 0.1], ["Ge", "4i", 0.3415, 0, 0.5321], ["Ge", "4i", 0.4758, 0, 0.2259]], "relaxed_in": "r²SCAN", "starting_structure": "a calculated one from the Alexandria database"}, "values": {"sites": {"La1": {"Vzz_1e21_V_per_m2": 4.55, "asymmetry": 0.67, "isotope": "139La", "quadrupole_coupling_size_MHz": 22.7, "highest_NQR_line_MHz": 4.63}, "La2": {"Vzz_1e21_V_per_m2": -3.94, "asymmetry": 0.91, "isotope": "139La", "quadrupole_coupling_size_MHz": 19.6, "highest_NQR_line_MHz": 3.83}, "Au1": {"Vzz_1e21_V_per_m2": 15.6, "asymmetry": 0.26, "Vzz_axis": "at 78° to its shortest bond (to Ge)", "isotope": "197Au", "quadrupole_coupling_size_MHz": 206, "highest_NQR_line_MHz": 104}, "Au2": {"Vzz_1e21_V_per_m2": -17.4, "asymmetry": 0.85, "Vzz_axis": "along b", "isotope": "197Au", "quadrupole_coupling_size_MHz": 231, "highest_NQR_line_MHz": 128}, "Au3": {"Vzz_1e21_V_per_m2": 11.3, "asymmetry": 0.31, "Vzz_axis": "towards a neighbouring Ge", "isotope": "197Au", "quadrupole_coupling_size_MHz": 150, "highest_NQR_line_MHz": 76.1}, "Au4": {"Vzz_1e21_V_per_m2": 14.1, "asymmetry": 0.56, "Vzz_axis": "along b", "isotope": "197Au", "quadrupole_coupling_size_MHz": 186, "highest_NQR_line_MHz": 98.0}, "Au5": {"Vzz_1e21_V_per_m2": 10.3, "asymmetry": 0.08, "Vzz_axis": "along b", "isotope": "197Au", "quadrupole_coupling_size_MHz": 136, "highest_NQR_line_MHz": 68.1}, "Ge1": {"Vzz_1e21_V_per_m2": -7.68, "asymmetry": 0.17, "isotope": "73Ge", "quadrupole_coupling_size_MHz": 36.4, "highest_NQR_line_MHz": 6.05}, "Ge2": {"Vzz_1e21_V_per_m2": 10.8, "asymmetry": 0.27, "isotope": "73Ge", "quadrupole_coupling_size_MHz": 51.0, "highest_NQR_line_MHz": 8.45}, "Ge3": {"Vzz_1e21_V_per_m2": 2.16, "asymmetry": 0.28, "isotope": "73Ge", "quadrupole_coupling_size_MHz": 10.2, "highest_NQR_line_MHz": 1.7}}}, "ground_state": {"method": "r²SCAN", "program": "dft", "energy_above_hull_meV_per_atom": 15, "magnetic_order": "none"}, "notes_on_the_results": {"notes": ["By Löwdin's projections in the DFT code, Au1's d orbitals hold 9.62 electrons, and dxy + dx²−y² − (dxz + dyz)/2 − dz² is +0.02, with z along the axis of Vzz; Au2's d orbitals hold 9.63 electrons, and dxy + dx²−y² − (dxz + dyz)/2 − dz² is +0.07, with z along the axis of Vzz; Au4's d orbitals hold 9.56 electrons, and dxy + dx²−y² − (dxz + dyz)/2 − dz² is −0.02, with z along the axis of Vzz. These counts move charge from anions to cations, so they compare only between sites with like neighbours, and to about 0.03 electron. A positive imbalance makes Vzz more positive, but uneven p orbitals, which aren't counted, often outweigh it.", "The gradient at Au1, Au2, Au3, Au4 and Au5 is less sure than the known error says. Those of linear gold(I) were 11 to 38% too small, and those of square-planar gold(III) up to 1.9 mm/s off, most of all where the measured one is near zero.", "At La1, La2, Ge1, Ge2 and Ge3, a coarser mesh of k-points may change the gradient by up to a quarter, or by 0.04 × 10²¹ V/m² where it is small.", "Where the asymmetry is near 1, Vzz's sign and axis say little."]}, "run_times": {"this_property": ["r²SCAN single point with electric field gradients (18 atoms, 540 k-points): 1.8 min on 16 vCPUs (Intel Xeon).", "r²SCAN single point with electric field gradients on a coarser k-mesh as a check (18 atoms, 270 k-points): 71 s on 4 vCPUs (Intel Xeon).", "r²SCAN single point (18 atoms, 270 k-points): 55 s on 16 vCPUs (Intel Xeon).", "Together these used 47 vCPU-minutes."]}}